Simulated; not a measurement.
{"formula": "Fe5Pt", "space_group": "Cmmm", "property": "magnetocrystalline anisotropy and orbital moments", "method": {"name": "r²SCAN with spin–orbit coupling, in the projected form, by second variation, summed by tetrahedra", "program": "dft", "known_error": "On 20 ferromagnetic metals in our tests, given their measured structures and orders, it had the measured easy direction for 16 and the anisotropy constant within a factor of two for 10, but another order can reverse its sign. r²SCAN has no unique form for spins that can tilt. On 60 random magnets with small cells, in the DFT code but with smearing, older PAW data and coarser k-meshes, the spin–orbit part in its multicollinear form, which we trust less, differed from the projected form's by a median of 21%, and had the other sign for 6. In the projected form, second variation came within 10% of self-consistent runs for 56 of the 58 of those that had both."}, "notes": ["The anisotropy field is 2K/M, the magnetic hardness is √(K/μ₀M²), and the bound on the energy product is for a coercivity as large as that field.", "With so heavy an element, second variation can be a third off a self-consistent result.", "The anisotropy is for 0 K, and includes the dipolar energy. We haven't tested the orbital moments against measurements.", "An element's sites are numbered as they come in the structure.", "The remaining notes are on the crystal's structure and ground state.", "r²SCAN can give a metal moments that are too large, or that the real one lacks, and can choose the wrong order."], "structure": {"cell": {"a": 4.123, "b": 8.865, "c": 4.116}, "sites": [["Fe", "2a", 0, 0, 0], ["Fe", "4i", 0, 0.3279, 0], ["Fe", "4j", 0, 0.17, 0.5], ["Pt", "2c", 0.5, 0, 0.5]], "relaxed_in": "r²SCAN", "starting_structure": "a calculated one from the Alexandria database"}, "values": {"anisotropy_constant_MJ_per_m3": 0.98, "anisotropy_energy_meV_per_magnetic_atom": 0.092, "easy_axis": "b", "hard_axis": "a", "direction_is_clear_of_the_k_point_error": true, "anisotropy_field_T": 1.1, "magnetic_hardness_parameter": 0.49, "bound_on_the_energy_product_kJ_per_m3": 1025, "spin_magnetisation_T": 2.27, "orbital_moments_μB": {"spins along b": {"Fe1": 0.059, "Fe2": 0.072, "Fe3": 0.07, "Pt": 0.119}, "spins along c": {"Fe1": 0.055, "Fe2": 0.061, "Fe3": 0.077, "Pt": 0.128}}}, "ground_state": {"method": "r²SCAN", "program": "dft", "energy_above_hull_meV_per_atom": 0, "magnetic_order": "ferromagnetic"}, "notes_on_the_results": {"notes": ["Spin–orbit coupling is added to the collinear state by second variation. In r²SCAN the spin moments within atomic spheres are Fe1 2.88, Fe2 2.98, Fe3 2.95, Pt 0.58 μB. The magnetic atoms are taken to be those of Fe1, Fe2 and Fe3.", "The easiest direction is b. Spins along c cost 0.092 meV per magnetic atom more, and along a, the hardest, 0.145. The barrier between the first two is K = 0.98 MJ/m³, to within about 0.14 from the k-points and how they are summed.", "In meV per magnetic atom, the energy along c less that along b is made of +0.101 from spin–orbit coupling in second variation with smearing, −0.005 from removing the smearing and −0.004 from the dipolar fields between the atoms (without a sample's shape). Half the change in each element's spin–orbit energy is Fe +0.005, Pt +0.097. That splits what two elements cause together equally between them, and would add up to the first part if second order were exact.", "Orbital moments are means over a site's atoms, projected on orthogonalised (Löwdin) atomic orbitals, in second variation, and positive where parallel to the atom's spin.", "The dipolar part is summed over the spin density of the run without spin–orbit coupling. It leaves out each atom's field on itself, taking an atom to be all the points that lie nearest to it.", "In its projected form, r²SCAN sees the spin density only along the direction that is being tested, so a tilt of the spins away from that direction has no exchange field.", "The finest k-mesh has 17,496 points. The directions' energies are summed on it by tetrahedra, which have no smearing but converge more slowly with the k-mesh. The density, the spin and orbital moments and the elements' shares have a Gaussian smearing of 0.1 eV. The PAW data and the cutoff, of 627 eV, are the defaults of the DFT code."]}, "run_times": {"this_property": ["r²SCAN single point (6 atoms, 648 k-points, spin-polarised): 17 s on 4 vCPUs (Intel Xeon).", "NumPy and SciPy, dipolar sum over the spin density: 3 s on 4 vCPUs (Intel Xeon).", "r²SCAN single point with force-theorem magnetic anisotropy, continued from the converged state, 2 runs (6 atoms, 648 k-points, spin-polarised): 3.1 min (5,184-point k-mesh for the non-self-consistent bands) and 6.6 min (17,496-point k-mesh for the non-self-consistent bands) on 4 vCPUs (Intel Xeon).", "Together these used 40 vCPU-minutes."]}}